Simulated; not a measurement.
{"formula": "BaRe2O8·H2O", "space_group": "P-1", "property": "orbital make-up of the electronic states", "method": {"name": "r²SCAN, with Löwdin's projections of the states", "program": "our DFT code", "known_error": "In our tests on 61 crystals, our DFT code and VASP agreed within 0.05 eV on a centre and 1 point on a share nine times in ten, but another choice of orbitals often changes a share by 10 to 60% of itself, and typically moves a centre by 0.1 eV, or by 0.3 for an early metal's d and 0.7 for a metal's p."}, "notes": ["Our DFT code projects the states on free atoms' orbitals, made orthogonal by Löwdin's method, and our own script averages over energy, so counts and shares are approximate.", "A shell's centre is the mean energy of the middle 80% of its filled states, over all its element's atoms, and its marks are the means around their 10% and 90% points. Its count includes its share of the bonds, so a formally empty shell has one too.", "What a shell has below the lowest energy that is counted, as in the 2s bands of N, O and F, is left out, so its count can be short.", "Energies are from the valence-band top, and states are counted down to −12 eV, or −17 for Ba 5p. A shell may have gaps between its marks, so its centre is a mean and needn't be a level. Weight in a distant band can pull a mark far out, and the centre too.", "The shares of the highest filled and the lowest empty state are means over any states that are degenerate with them. Those within 0.3 eV can differ, since a flatter band nearby can outweigh that state.", "The rest of the states lies in shells that aren't named, such as most elements' outer s, or in no orbital, as between the atoms. Most metals' empty p shells aren't projected on, so their neighbours' counts and shares take in part of that weight.", "The empty d shell of Ba is projected on for the shares, and not for the counts.", "The d shell of Ba is wide enough to take in part of the neighbours' states, so its weight in the filled states can be too high.", "These states are calculated without spin–orbit coupling, which would split Ba 5p and Re 5d.", "The remaining notes are on the crystal's structure and ground state.", "The gap in r²SCAN is typically 20 to 30% too narrow, by our tests."], "structure": {"cell": {"a": 7.324, "b": 7.461, "c": 15.476, "alpha": 90.22, "beta": 95.51, "gamma": 91.1}, "sites": [["Ba", "2i", 0.2234, 0.3026, 0.3633], ["Ba", "2i", 0.2273, 0.6716, 0.8625], ["Re", "2i", 0.2322, 0.7925, 0.4945], ["Re", "2i", 0.2372, 0.1924, 0.9863], ["Re", "2i", 0.273, 0.6329, 0.1457], ["Re", "2i", 0.3179, 0.3465, 0.6499], ["O", "2i", 0.0116, 0.915, 0.7549], ["O", "2i", 0.0795, 0.861, 0.5659], ["O", "2i", 0.0802, 0.162, 0.0617], ["O", "2i", 0.1255, 0.6296, 0.4269], ["O", "2i", 0.1413, 0.3212, 0.9014], ["O", "2i", 0.1518, 0.4743, 0.201], ["O", "2i", 0.1973, 0.5161, 0.6948], ["O", "2i", 0.2059, 0.6144, 0.0364], ["O", "2i", 0.248, 0.3231, 0.5413], ["O", "2i", 0.2392, 0.8498, 0.1803], ["O", "2i", 0.2796, 0.1427, 0.6994], ["O", "2i", 0.2986, -0.0107, 0.9453], ["O", "2i", 0.3013, 0.9706, 0.4335], ["O", "2i", 0.42, 0.7036, 0.5547], ["O", "2i", 0.4309, 0.2966, 0.0373], ["O", "2i", 0.4492, 0.6058, 0.3396], ["O", "2i", 0.4954, 0.4085, 0.8389], ["O", "2i", 0.4842, 0.1434, 0.2437], ["H", "2i", 0.0589, 0.0067, 0.2108], ["H", "2i", 0.0909, 0.9967, 0.7255], ["H", "2i", 0.4043, 0.0629, 0.207], ["H", "2i", 0.4375, 0.9409, 0.723]], "relaxed_in": "r²SCAN", "starting_structure": "a measured one from the Crystallography Open Database"}, "values": {"filled_shells": {"Ba 5p": {"electrons_per_atom": 5.9, "centre_eV": -9.46, "lower_mark_eV": -9.5, "upper_mark_eV": -8.5}, "Re 5d": {"electrons_per_atom": 3.9, "centre_eV": -4.02, "lower_mark_eV": -4.5, "upper_mark_eV": -3.6}, "O 2p": {"electrons_per_atom": 4.8, "centre_eV": -1.95, "lower_mark_eV": -4.5, "upper_mark_eV": -0.3}, "H 1s": {"electrons_per_atom": 0.3, "centre_eV": -6.14, "lower_mark_eV": -6.7, "upper_mark_eV": -3.5}}, "shares_within_0.3_eV_of_the_valence_band_top_percent": {"O 2p": 98, "the rest": 1}, "shares_within_0.3_eV_of_the_conduction_band_bottom_percent": {"Re 5d": 49, "O 2p": 43, "Ba 5d": 3, "the rest": 4}, "shares_of_the_highest_filled_state_percent": {"O 2p": 98, "the rest": 1}, "shares_of_the_lowest_empty_state_percent": {"Re 5d": 49, "O 2p": 40, "Ba 5d": 6, "the rest": 5}}, "ground_state": {"method": "r²SCAN", "program": "our DFT code", "energy_above_hull_meV_per_atom": 0, "magnetic_order": "none"}, "notes_on_the_results": {"notes": ["The highest energy at which Ba 5p holds most of the states is −9.41 eV, and the next band begins 2.70 eV above that."]}, "run_times": {"this_property": ["Our DFT code, r²SCAN single point with density of states, 2 runs (56 atoms, 48 k-points, 256-point k-mesh for the density of states): 5.7 to 6.5 min each on 16 vCPUs (AMD EPYC).", "Of these, the runs added for the analysis of the shells (methods run: r²SCAN) used 1.7 vCPU-hours.", "Of these, the runs added for the analysis of the band edges (methods run: r²SCAN) used 91 vCPU-minutes.", "A calculation may also rest on runs that weren't added for it."]}}